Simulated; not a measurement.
{"formula": "Co2SiO4", "space_group": "Pnma", "property": "relaxed structure and ground state", "method": {"name": "PBE+U (U = 3.32 eV on Co)", "program": "dft", "in_general": "The crystal is relaxed with density functional theory in a plane-wave PAW code, using PBE+U, with spin. That is PBE, a GGA functional, with Dudarev's U of 2.4 eV on V, 2.8 eV on Cr, 3.9 eV on Mn, 3.5 eV on Fe, 3.32 eV on Co, 6.2 eV on Ni, 4.38 eV on Mo and 6.2 eV on W. DFT starts from a learned potential's guess (PET-MAD or PET-OMat) where that lies near the starting structure, and from the starting structure too where the guess goes far. A few collinear magnetic orders are tried wherever a moment survives, and the relaxation keeps the starting symmetry unless such an order, or an order of the orbitals, lowers it. All this is at 0 K, for perfectly ordered crystals, without zero-point energy, spin–orbit coupling or long-range dispersion forces. Each U acts on the metal's d orbitals, made orthogonal to its neighbours' orbitals. The values are those that Wang et al. use (2021, Sci. Rep. 11, 15496), but we refitted V's, Cr's and Fe's to measured enthalpies, since theirs act on other orbitals and are too strong on these. With a U the d electrons can settle in several states. So where a magnetic ion's electrons have a choice of orbitals, or a magnet has little or no gap, the DFT code searches for the lowest state within the cell. Where its orbitals have less symmetry than the crystal, the atoms are free to follow.", "caveats": ["The reference energies of O₂, F₂, Cl₂ and each metal with a U, and most values of U, were fitted to measured formation enthalpies, which may have included this crystal's."]}, "caution": "Some of these results are doubtful; see the notes after them.", "structure": {"cell": {"a": 10.436, "b": 6.087, "c": 4.843}, "sites": [["Co", "4a", 0, 0, 0], ["Co", "4c", 0.2202, 0.25, 0.491], ["Si", "4c", 0.4043, 0.25, 0.9271], ["O", "4c", 0.0503, 0.25, 0.7161], ["O", "4c", 0.4076, 0.25, 0.2653], ["O", "8d", 0.1644, 0.5342, 0.2807]], "relaxed_in": "PBE+U (U = 3.32 eV on Co)", "starting_structure": "a measured one from the Crystallography Open Database", "before_relaxation": {"space_group": "Pnma", "cell": {"a": 10.3, "b": 6.003, "c": 4.782}, "sites": [["Co", "4a", 0, 0, 0], ["Co", "4c", 0.2235, 0.25, 0.4914], ["Si", "4c", 0.4051, 0.25, 0.9282], ["O", "4c", 0.0513, 0.25, 0.7156], ["O", "4c", 0.408, 0.25, 0.2671], ["O", "8d", 0.1642, 0.5336, 0.2817]]}}, "values": {"volume_Å3_per_atom": 10.99, "density_g_per_cm3": 4.53, "formation_energy_eV_per_atom": -2.042, "band_gap_eV": 2.63, "least_direct_gap_eV": 2.63, "magnetic_order": "antiferromagnetic", "net_spin_moment_μB_per_formula_unit": 0.0, "largest_atomic_spin_moment_μB": 2.58}, "measured": ["Measured at 300 K: a = 10.300 Å, b = 6.003 Å and c = 4.782 Å (Sazonov et al., Acta Crystallographica B, 2008; COD 2104226). The relaxed volume is 4.0% larger. In the measured cell, the relaxed fractional coordinates put every atom within 0.04 Å of its measured place."], "notes_on_the_results": {"notes": ["Relaxed Co₂SiO₄: space group Pnma, 28 atoms in the primitive cell, 10.99 Å³ per atom, 4.53 g/cm³", "Neighbours: Co1 has 6 O (2 at 2.12, 2 at 2.13 and 2 at 2.20 Å) [CoO₆ octahedron, angles 74 to 106°]. Co2 has 6 O at 2.08 to 2.27 Å [CoO₆ octahedron, angles 71 to 112°]. Si has 4 O (1 at 1.64, 2 at 1.66 and 1 at 1.67 Å) [SiO₄ tetrahedron, angles 103 to 116°]. O1 has 1 Si at 1.67 Å and 3 Co (1 at 2.08 and 2 at 2.12 Å). O2 has 1 Si at 1.64 Å and 3 Co (2 at 2.13 and 1 at 2.24 Å). O3 has 1 Si at 1.66 Å and 3 Co (1 at 2.09, 1 at 2.20 and 1 at 2.27 Å). The shortest Co–Si distance is 2.76 Å, Co–Co 3.04 Å and Si–Si 3.71 Å.", "Formation energy: −2.042 eV per atom, from Co's fitted energy, Si (space group Fd-3m) and O₂'s fitted energy.", "Magnetism: antiferromagnetic, with no net moment. Spins are parallel out to 3.29 Å, and opposed in all of the Co1–Co2 pairs at 3.64 Å and in all at 3.70 Å. The spins form alternating (001) layers, 2.4 Å apart. The moments within atomic spheres, whose radii are about 0.4 of each atom's shortest bond and so grow with it, are Co1 ±2.58, Co2 ±2.58, O1 ±0.04, O2 ±0.08 μB.", "This is the lowest state found from 38 collinear starts. On the structure relaxed from parallel spins, rougher runs with fewer k-points give the states these energies in meV per Co, by the share of pairs that are opposed: this order (none of Co1–Co1 at 3.04 Å, none of Co1–Co2 at 3.29 Å, all at 3.64 Å, none of Co1–Co1 at 5.72 Å and all at 5.75 Å), −15.8; none of Co1–Co1 at 3.04 Å, all of Co1–Co2 at 3.29 Å, all at 3.64 Å, none of Co1–Co1 at 5.72 Å and none at 5.75 Å, −12.8; half of Co1–Co1 at 3.04 Å, 1/4 of Co1–Co2 at 3.29 Å, 3/4 at 3.64 Å, half of Co1–Co1 at 5.72 Å and half at 5.75 Å, −12.8; all of Co1–Co1 at 3.04 Å, half of Co1–Co2 at 3.29 Å, half at 3.64 Å, all of Co1–Co1 at 5.72 Å and none at 5.75 Å, −10.9; parallel, 0. With the full k-points, and relaxed only where that promised a gain, this state lies 15.9 meV per Co below parallel spins. Relaxing this order promised next to no gain, so its structure is the one to which the parallel start relaxed. The list leaves out further states, from −12.7 up.", "Occupations of the d shells' natural orbitals, out of 1 for each spin, with U = 3.32 eV on Co: Co1, majority 1.00 × 4, 0.99 and minority 0.99 × 2, 0.14, 0.12, 0.04; Co2, majority 1.00 × 4, 0.99 and minority 1.00, 0.99, 0.11 × 2, 0.04.", "These electrons may settle in several states, and this is the lowest that a search found in this cell.", "Band gap (PBE+U): 2.63 eV, direct, at the zone-boundary point k = (0, 0, 0.5). The conduction bands are as low at Γ, to within 0.01 eV. Here k is in the reciprocal axes of the conventional cell."]}, "run_times": {"this_calculation": ["The learned potential PET-OMat, first guess at the structure, which DFT may not use (28 atoms): 12 s on 4 vCPUs (Intel Xeon).", "PBE+U single point, 42 runs: from 16 s (28 atoms, 24 k-points, light settings) to 6.0 min (28 atoms, 36 k-points, spin-polarised) on 4 vCPUs, summing to 43 min.", "PBE+U single point, 6 runs (spin-polarised): from 25 s (56 atoms, 12 k-points, light settings) to 92 s (28 atoms, 120 k-points) on 16 vCPUs, summing to 4.8 min.", "PBE+U search for the lowest filling of the orbitals, 2 runs (28 atoms, 8 k-points, spin-polarised, light settings): 25 s to 7.3 min each on 4 vCPUs (Intel Xeon).", "PBE+U relaxation (28 atoms, 36 k-points, spin-polarised, 8 steps): 59 s on 16 vCPUs (AMD EPYC).", "PBE+U single point with band energies, 2 runs (28 atoms, 120 k-points, spin-polarised): 21 s (bands at 10 k-points) and 54 s (bands at 93 k-points) on 16 vCPUs (AMD EPYC).", "Together these used 5.3 vCPU-hours."]}}